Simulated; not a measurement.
{"formula": "Ti2MnCo5B2", "space_group": "P4/mbm", "property": "Bader charges", "method": {"name": "r²SCAN, with Bader's analysis of the density", "program": "our DFT code", "known_error": "In our tests on over 100 crystals, our DFT code's and VASP's mean charges of an element differed by 0.01 e in the median, and by about 0.3 e at most, in perchlorates, where our DFT code's match a calculation with all the electrons."}, "notes": ["Sites are numbered by element in the order of the structure's list, and are given only where an element's atoms differ by 0.05 e or more.", "A Bader charge is not an oxidation state: in a salt it's usually smaller, and in an alloy it also counts how the atoms share the space.", "Our own script averages the atoms' charges, and gives any maximum of the density on a bond between two like atoms of a non-metal or metalloid to those atoms.", "Electrons between the atoms, as in an electride, count as an atom's unless the density has a maximum there.", "The remaining notes are on the crystal's structure and ground state.", "r²SCAN puts the magnetic metals Cr, Fe and Co too low in energy beside many of their compounds, so one that has been made can seem unstable, most of all where that element is among its competing phases.", "r²SCAN can give a metal moments that are too large, or that the real one lacks, and can choose the wrong order."], "values": {"mean_charges_e": {"Ti": 1.52, "Mn": 0.42, "Co": -0.47, "B": -0.56}, "charges_of_unlike_sites_e": {"Co1": -0.39, "Co2": -0.48}, "mean_basin_volumes_Å3": {"Ti": 9.1, "Mn": 11.0, "Co": 12.0, "B": 7.9}}, "structure": {"cell": {"a": 8.468, "c": 2.929}, "sites": [["Ti", "4g", 0.1762, 0.6762, 0], ["Mn", "2a", 0, 0, 0], ["Co", "2c", 0, 0.5, 0.5], ["Co", "8j", 0.069, 0.2196, 0.5], ["B", "4g", 0.3795, 0.8795, 0]], "relaxed_in": "r²SCAN", "starting_structure": "a calculated one from the Open Quantum Materials Database"}, "ground_state": {"method": "r²SCAN", "program": "our DFT code", "energy_above_hull_meV_per_atom": 32, "magnetic_order": "ferromagnetic"}, "run_times": {"this_property": ["Our DFT code, r²SCAN single point with Bader charges (20 atoms, 396 k-points, spin-polarised): 91 s on 16 vCPUs (AMD EPYC)."]}}